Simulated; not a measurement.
{"formula": "TbSnGe", "space_group": "Cmcm", "property": "electric field gradients and quadrupole couplings", "method": {"name": "r²SCAN", "program": "our DFT code", "known_error": "In our tests on 74 crystals, 83 quadrupole couplings of various elements lay typically 10% from the measured ones, and within 25% four times in five, though small ones can be far off."}, "notes": ["The gradients are for atoms at rest. Vzz is the tensor's principal value of largest size. A coupling is the size of eQVzz/h, for the isotope's tabulated quadrupole moment Q (Stone, IAEA, INDC(NDS)-0833, 2021).", "Spin–orbit coupling is left out, which can move the gradients at and beside Sn. In our tests it moved some heavy elements' by next to nothing, and Bi's in Bi₂Se₃ by over half.", "In our tests on five metals of lanthanides with 4f in the core, each relaxed in both codes, our DFT code's and VASP's gradients at atoms other than the lanthanide and Pt differed by up to a quarter, and small ones and their asymmetries by more.", "Any hyperfine field from the 4f moments of Tb is left out.", "The remaining notes are on the crystal's structure and ground state.", "Tb is calculated as trivalent, with its 4f electrons held in the core, so their moment and levels are left out. Its PAW file is pslibrary's, regenerated with an added f projector that was set by agreement with VASP.", "The ground state's values with spin–orbit coupling are our DFT code's without it, plus the changes that VASP finds in r²SCAN, since our DFT code can't add it with our PAW files that hold 4f electrons in the core."], "caution": "Some of these results are doubtful; see the notes after them.", "structure": {"cell": {"a": 4.249, "b": 16.724, "c": 4.033}, "sites": [["Tb", "4c", 0, 0.0959, 0.25], ["Sn", "4c", 0, 0.7441, 0.25], ["Ge", "4c", 0, 0.4503, 0.25]], "relaxed_in": "r²SCAN", "starting_structure": "a calculated one from the Materials Project"}, "values": {"sites": {"Tb": {"Vzz_1e21_V_per_m2": null}, "Sn": {"Vzz_1e21_V_per_m2": -18.1, "asymmetry": 0.16}, "Ge": {"Vzz_1e21_V_per_m2": -10.8, "asymmetry": 0.6, "Vzz_axis": "along a", "isotope": "73Ge", "quadrupole_coupling_size_MHz": 51.3, "highest_NQR_line_MHz": 8.31}}}, "ground_state": {"method": "r²SCAN", "program": "our DFT code", "energy_above_hull_meV_per_atom": 0, "magnetic_order_without_4f_moments": "none"}, "notes_on_the_results": {"notes": ["In 10²¹ V/m², Vzz comes out as −3.31 (asymmetry 0.91) at Tb. That isn't given as a value, since the 4f electrons are frozen as a round shell, which leaves out their own gradient.", "By Löwdin's projections, Ge's p orbital along the axis of Vzz holds 1.12 electrons, and the two across it 0.87 each on average. These counts move charge from anions to cations, so they compare only between sites with like neighbours, and to about 0.03 electron. In our tests such counts followed large changes of a gradient, but not always those of about 10%.", "At Sn, a coarser mesh of k-points may change the gradient by up to a quarter, or by 0.04 × 10²¹ V/m² where it is small.", "Where the asymmetry is near 1, Vzz's sign and axis say little."]}, "run_times": {"this_property": ["Our DFT code, r²SCAN single point with electric field gradients, 2 runs (6 atoms): 10 s (1,404 k-points) and 20 s (2,816 k-points) on 16 vCPUs (AMD EPYC).", "Our DFT code, r²SCAN single point (6 atoms, 576 k-points): 22 s on 4 vCPUs (AMD EPYC).", "Together these used 9.5 vCPU-minutes."]}}